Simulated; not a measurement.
{"formula": "NaSb", "space_group": "P2_1/c", "property": "relaxed structure and ground state", "method": {"name": "PBE0", "program": "dft", "in_general": "The crystal is relaxed with density functional theory in a plane-wave PAW code, using PBE0, a hybrid functional with a quarter of exact exchange, with spin. DFT starts from a learned potential's guess (PET-MAD or PET-OMat) where that lies near the starting structure, and from the starting structure too where the guess goes far. A few collinear magnetic orders are tried wherever a moment survives, and the relaxation keeps the starting symmetry unless such an order lowers it. All this is at 0 K, for perfectly ordered crystals, without zero-point energy, spin–orbit coupling, a Hubbard U or long-range dispersion forces. Here r²SCAN relaxes each crystal first and searches its magnetic orders. PBE0 then relaxes it again on a coarser k-mesh, and its energy is corrected to the usual mesh by the change that r²SCAN shows between the two. In HSE06, where we tested it, that leaves an error of about 2 meV per atom in an insulator, and up to 20 in a metal. Where both functionals give a crystal no moments and a gap of over 0.15 eV, and r²SCAN shows that the coarser mesh displaces its structure, that is corrected in the same way.", "caveats": ["Here k is in the reciprocal axes of the conventional cell. PBE0 is meant for wide gaps. In our tests, those that it put under 5 eV were 0.5 eV too wide on average, though ZnO's and AgCl's were a little too narrow."]}, "values": {"volume_Å3_per_atom": 29.79, "density_g_per_cm3": 4.03, "formation_energy_eV_per_atom": -0.412, "band_gap_eV": 1.51, "least_direct_gap_eV": 1.7, "magnetic_order": "none"}, "structure": {"cell": {"a": 6.803, "b": 6.329, "c": 12.494, "beta": 117.63}, "sites": [["Na", "4e", 0.2288, 0.1029, 0.3269], ["Na", "4e", 0.2328, 0.6612, 0.5395], ["Sb", "4e", 0.2923, 0.1596, 0.6056], ["Sb", "4e", 0.3089, 0.6006, 0.2956]], "relaxed_in": "PBE0", "starting_structure": "a measured one from the Crystallography Open Database", "before_relaxation": {"space_group": "P2_1/c", "cell": {"a": 6.8, "b": 6.34, "c": 12.48, "beta": 117.6}, "sites": [["Na", "4e", 0.2108, 0.1108, 0.3251], ["Na", "4e", 0.2179, 0.6725, 0.5409], ["Sb", "4e", 0.2932, 0.1599, 0.6051], ["Sb", "4e", 0.3076, 0.6006, 0.2954]]}}, "measured": ["Measured at an unlisted temperature: a = 6.800 Å, b = 6.340 Å, c = 12.480 Å and β = 117.60° (Wyckoff, Crystal Structures, volume 1, 1963; COD 9008950). The relaxed volume is the same. In the measured cell, the relaxed fractional coordinates put every atom within 0.14 Å of its measured place."], "notes_on_the_results": {"notes": ["Relaxed NaSb: space group P2_1/c, 16 atoms in the primitive cell, 29.79 Å³ per atom, 4.03 g/cm³", "Neighbours: Na1 has 6 Sb at 3.24 to 3.40 Å and 3 Na (1 at 3.57, 1 at 3.85 and 1 at 3.97 Å). Na2 has 6 Sb at 3.24 to 3.37 Å and 4 Na at 3.50 to 3.97 Å. Sb1 has 2 Sb at 2.84 and 2.85 Å (107° apart) and 6 Na at 3.24 to 3.40 Å. Sb2 has 2 Sb at 2.84 and 2.85 Å (109° apart) and 6 Na at 3.24 to 3.35 Å.", "DFT ends in this structure both from the starting structure and from a learned potential's guess. Those two relaxations were in r²SCAN, from whose result PBE0 went on.", "Formation energy: −0.412 eV per atom, from bcc Na (space group Im-3m) and rhombohedral Sb (space group R-3m).", "Magnetism: no moments.", "r²SCAN had relaxed the crystal to 29.83 Å³ per atom.", "Band gap (PBE0): 1.51 eV, indirect, from a point near k = (0.5, 0.38, −0.02) to a point near k = (0.27, 0, −0.07). The least direct gap is 1.70 eV, at a point near k = (0.26, 0, 0.03). On this structure r²SCAN's gap is 0.72 eV, and its least direct gap is 0.89 eV. Here k is in the reciprocal axes of the conventional cell. PBE0 is meant for wide gaps. In our tests, those that it put under 5 eV were 0.5 eV too wide on average, though ZnO's and AgCl's were a little too narrow."]}, "run_times": {"this_calculation": ["r²SCAN single point, 3 runs (16 atoms): from 12 s (18 k-points) to 31 s (24 k-points, spin-polarised) on 4 vCPUs, summing to 70 s.", "r²SCAN single point, 2 runs (16 atoms): 10 s (90 k-points) and 12 s (96 k-points) on 16 vCPUs (Intel Xeon).", "r²SCAN relaxation, 2 runs (16 atoms): 7 s (18 k-points, 4 steps) and 13 s (48 k-points, 5 steps) on 16 vCPUs (Intel Xeon).", "PBE0 relaxation (16 atoms, 18 k-points, 5 steps): 53 s on 16 vCPUs (AMD EPYC).", "r²SCAN single point with band energies, 3 runs (16 atoms, 48 k-points): from 8 s (bands at 58 k-points) to 21 s (bands at 119 k-points) on 16 vCPUs, summing to 38 s.", "PBE0 single point (16 atoms, 36 k-points): 33 s on 32 vCPUs (AMD EPYC).", "PBE0 single point with band energies (16 atoms, 36 k-points, bands at 4 k-points): 53 s on 32 vCPUs (AMD EPYC).", "Together these used 86 vCPU-minutes."]}}